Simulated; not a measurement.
{"formula": "TlNbF6", "space_group": "Fm-3m", "property": "refractive index and optical absorption", "method": {"name": "r²SCAN by independent particles, moved to HSE06's gap, without excitons, local fields, phonons or spin–orbit coupling", "program": "dft", "known_error": "In our tests on 54 crystals with direct gaps over 1.2 eV, it missed the refractive index measured below the gap by 3% on average, while Abbe numbers were about a quarter too high, and absorption near the edge was often only half the measured."}, "notes": ["If p, d or f levels of Tl form a band edge, spin–orbit coupling mixes them, which can brighten a weak or forbidden transition, though not one that parity forbids.", "The onsets share the error of HSE06's gap. We have no test on such crystals, and in our tests on other compounds of early transition metals HSE06 was usually wider than the measured gap, mostly an edge of absorption, by 0.4 to 1.0 eV.", "In our tests on five halides of Tl or Pb, HSE06's gap with the coupling was 0.4 to 1.0 eV narrower than the measured one.", "The remaining notes are on the crystal's structure and ground state.", "The gap of a halide in r²SCAN is typically 25 to 35% too narrow, by our tests."], "caution": "The crystal's structure or ground state is in some doubt; see the notes after the results.", "structure": {"cell": {"a": 9.423}, "sites": [["Tl", "4a", 0, 0, 0], ["Nb", "4b", 0.5, 0.5, 0.5], ["F", "24e", 0.2978, 0, 0]], "relaxed_in": "r²SCAN", "starting_structure": "a calculated one from the Open Quantum Materials Database"}, "values": {"refractive_index_at_long_wavelengths": 1.46, "electronic_permittivity": 2.12, "refractive_index_at_589_nm": 1.47, "abbe_number": 39, "onset_of_direct_absorption_at_1_per_μm_eV": 7.57, "onset_above_band_gap_eV": 2.18, "onset_of_direct_absorption_at_10_per_μm_eV": 7.59, "direct_absorption_at_589_nm_per_μm": 0, "efficiency_of_an_ideal_solar_cell_0.5_μm_thick_by_direct_absorption_percent": 0.0}, "ground_state": {"method": "r²SCAN", "program": "dft", "energy_above_hull_meV_per_atom": 32, "magnetic_order": "none"}, "notes_on_the_results": {"notes": ["Every transition is moved up by 0.79 eV, which makes the least direct gap 5.39 eV, as in HSE06. That is also its band gap.", "The transition across r²SCAN's least direct gap, at L, is weak: its Kane energy 2|p|²/m is 0.02 eV, as a mean over polarisations. The first transition at that point whose mean Kane energy is 1 eV or more lies 2.26 eV higher.", "Direct absorption that is under 1 per μm, but can still matter in a thick piece, begins at the least direct gap of 5.39 eV.", "Up to 12 eV, the mean ε₂, smoothed by 0.1 eV, has peaks of 8.9 at 7.7 eV and 1.6 at 10.3 eV.", "The remaining notes are on the crystal's structure and ground state.", "The crystal lies 32 meV per atom above another structure of this formula, one from our own calculations in space group R-3."]}, "run_times": {"this_property": ["HSE06 single point with band energies (8 atoms, 3×3×3 k-mesh, bands at 3 k-points): 8 s on 16 vCPUs (AMD EPYC).", "r²SCAN single point with independent-particle optics (8 atoms, 5×5×5 k-mesh, 78 bands, k·p interpolation between the k-points): 16 s on 4 vCPUs (AMD EPYC).", "r²SCAN single point with independent-particle optics (8 atoms, 5×5×5 k-mesh, 1 k-point for the optics, 27 empty bands): 6 s on 4 vCPUs (AMD EPYC).", "Together these used 3.6 vCPU-minutes."]}}